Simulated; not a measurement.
{"formula": "Cs2RbVF6", "space_group": "R-3m", "property": "electric field gradients and quadrupole couplings", "method": {"name": "r²SCAN+U (U = 1 eV on V)", "program": "dft", "known_error": "In our tests on 74 crystals, none a known magnet or with a U, 83 quadrupole couplings lay typically 10% from the measured ones, but small ones can be far off, and in four salts with nearly degenerate d orbitals Fe's Mössbauer splittings were mostly 1.6 to 3 times too large."}, "notes": ["The gradients are for atoms at rest. Vzz is the tensor's principal value of largest size. A coupling is the size of eQVzz/h, for the isotope's tabulated quadrupole moment Q (Stone, IAEA, INDC(NDS)-0833, 2021).", "The gradients are those of the magnetic state, whose order, uneven filling of the orbitals or slight distortion can give a site a gradient or an asymmetry that the structure's symmetry forbids. Where it makes a site's atoms differ, the largest is given. An NQR line leaves out the hyperfine field of that order, which would split it.", "The remaining notes are on the crystal's structure and ground state.", "In our tests on five chlorides and bromides, the gap in r²SCAN with a U was up to 1.5 eV too narrow. We have tested no fluoride, whose gap may be several eV too narrow.", "r²SCAN+U can choose the wrong magnetic order, or give one to a crystal that really has none.", "With a U, an order of the d orbitals can distort a crystal far more than it really does."], "caution": "The crystal's structure or ground state is in some doubt; see the notes after the results.", "structure": {"cell": {"a": 6.51, "c": 16.074}, "sites": [["Cs", "6c", 0, 0, 0.2489], ["Rb", "3a", 0, 0, 0], ["V", "3b", 0, 0, 0.5], ["F", "18h", 0.141, 0.859, 0.5701]], "relaxed_in": "r²SCAN+U (U = 1 eV on V)", "starting_structure": "a calculated one from the Alexandria database"}, "values": {"sites": {"Cs": {"Vzz_1e21_V_per_m2": 0.73, "asymmetry": 0.01, "isotope": "133Cs", "quadrupole_coupling_size_MHz": 0.061, "highest_NQR_line_MHz": 0.013}, "Rb": {"Vzz_1e21_V_per_m2": -0.29, "asymmetry": 0.01, "isotope": "87Rb", "quadrupole_coupling_size_MHz": 0.924, "highest_NQR_line_MHz": 0.462}, "V": {"Vzz_1e21_V_per_m2": 8.56, "asymmetry": 0.0, "isotope": "51V", "quadrupole_coupling_size_MHz": 10.8, "highest_NQR_line_MHz": 2.31}, "F": {"Vzz_1e21_V_per_m2": 4.86, "asymmetry": 0.39, "Vzz_axis": "towards a neighbouring V"}}}, "ground_state": {"method": "r²SCAN+U", "program": "dft", "energy_above_hull_meV_per_atom": 0, "magnetic_order": "ferromagnetic", "kind_of_order_is_decided_in_this_method": false}, "notes_on_the_results": {"notes": ["By Löwdin's projections, F's p orbital along the axis of Vzz holds 1.84 electrons, and the two across it 1.91 each on average. These counts move charge from anions to cations, so they compare only between sites with like neighbours, and to about 0.03 electron. In our tests an imbalance of under 0.2 electron followed the gradient poorly.", "The remaining notes are on the crystal's structure and ground state.", "The crystal's structure is within 0.1 Å of space group Fm-3m.", "The crystal's relaxation began in space group R-3 with 10 atoms in the primitive cell, and ended within 0.03 Å of the higher symmetry of space group R-3m.", "The magnetic order is undecided, since the lowest states are too close to rank with confidence.", "The electrons with a U may settle in several states, and this is the lowest that a search found in this cell."]}, "run_times": {"this_property": ["r²SCAN+U single point with electric field gradients (10 atoms, 6×6×6 k-mesh, spin-polarised): 23 s on 16 vCPUs (AMD EPYC).", "r²SCAN+U single point (10 atoms, 6×6×6 k-mesh, spin-polarised): 24 s on 16 vCPUs (AMD EPYC).", "Together these used 13 vCPU-minutes."]}}